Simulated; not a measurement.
{"formula": "InAs", "space_group": "P6_3mc", "property": "self-trapping of a carrier as a small polaron", "of": {"carrier": "hole"}, "method": {"name": "r²SCAN+rVV10 supercell at one k-point, searched from several distortions in PBEsol, with the carrier's self-interaction avoided by taking its energy from an orbital of the distorted, neutral cell and its forces from a run with a twentieth of it", "program": "VASP 6.6.1, with our DFT code for the permittivities", "known_error": "In 34 cases in oxides and halides, of which only three were free holes, it agreed with measurement on whether a carrier traps itself."}, "notes": ["A starting distortion around a single atom was calculated for As and In."], "caution": "The crystal's structure or ground state is in some doubt; see the notes after the results.", "values": {"trapping_energy_eV": 0.0}, "structure": {"cell": {"a": 4.291, "c": 7.054}, "sites": [["In", "2b", "1/3", "2/3", 0], ["As", "2b", "1/3", "2/3", 0.3743]], "relaxed_in": "r²SCAN+rVV10", "starting_structure": "a calculated one from the Open Quantum Materials Database"}, "ground_state": {"method": "r²SCAN+rVV10", "program": "our DFT code", "energy_above_hull_meV_per_atom": 7, "magnetic_order": "none"}, "notes_on_the_results": {"notes": ["The supercell has 48 atoms, and its images lie 11.1 Å apart. In that cell, at one mean-value k-point, away from Γ, VASP relaxed two starting distortions with PBEsol, in which none bound the hole, and then the likeliest of them with r²SCAN+rVV10. In r²SCAN+rVV10, at that k-point, the undistorted cell's highest filled orbital is 76% on As and 24% on In, counting only what lies within spheres about the atoms.", "No self-trapped hole was found. From the likeliest starting structure it spread too far to count as localised in both functionals, even when the forces that it exerts on the atoms were artificially increased. So the trapping energy is given as 0. A large polaron, wider than the cell, isn't ruled out.", "The remaining notes are on the crystal's structure and ground state.", "The crystal lies 7 meV per atom above another structure of this formula, a measured one (COD 1537448) in space group F-43m.", "In r²SCAN+rVV10, a gap as narrow as this crystal's is often half the real one, or less."]}, "run_times": {"this_property": ["Our DFT code, r²SCAN single point, 2 runs (4 atoms): 6 s (108 k-points) and 10 s (486 k-points) on 4 vCPUs (Intel Xeon).", "Our DFT code, r²SCAN single point with band energies, 2 runs (4 atoms, 245 k-points): 6 s (bands at 3 k-points) and 14 s (bands at 112 k-points) on 4 vCPUs (Intel Xeon).", "Our DFT code, r²SCAN DFPT permittivity and Born charges with their ground state (4 atoms, 75 k-points): 95 s on 4 vCPUs (AMD EPYC).", "Our DFT code, r²SCAN DFPT Γ-point phonons with their ground state (4 atoms, 75 k-points): 3.8 min on 4 vCPUs (AMD EPYC)."]}}